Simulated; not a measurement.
{"formula": "Na4HgP2", "space_group": "R-3m", "property": "point defect", "of": {"defect": "Mg on Na's site", "site": ["Na", "6c", 0, 0, 0.2066]}, "method": {"name": "HSE06 supercell at one k-point, with the atoms held where r²SCAN+rVV10 left them after a search in PBEsol, and corrected for its size", "program": "VASP 6.6.1, with our DFT code for the band gap and the permittivities, our DFT code for the step to the valence-band top, and pydefect 0.10.1 for the correction", "known_error": "Twenty donors' levels were 0.13 eV from measured ones on average, but the eight deeper than 0.1 eV were 0.3 off and the worst 1.2. Any check of this hybrid's levels against measurement, here or in the notes, used r²SCAN's step from the supercell's highest filled level to the valence-band top. None was repeated with the hybrid's own step, which is used here. That step is calculated in our DFT code, and is taken to be the same in VASP."}, "notes": ["Charges from +1 to −1 were calculated, in a supercell of 56 atoms whose images lie 9.9 Å apart. There, at one mean-value k-point, away from Γ, VASP relaxed twelve defect structures with PBEsol, and then, with r²SCAN+rVV10, the best at each charge that the defect held. A relaxation stops, often at its first step in the second functional, once it is predicted to gain under 4 meV more in the first or 8 meV in the second, and that gain is counted. One that runs out of steps may have up to 50 meV left. The size correction (after Kumagai and Oba) uses a static permittivity of 6.9 to 11.9 by axis. Of two sites it is on the one that is lowest at a charge of +1, by 0.17 eV in PBEsol. Its other charges were started only there, and on another site its levels may differ.", "Only the nearest neighbours are listed, so longer bonds may be left out.", "The remaining notes are on the crystal's structure and ground state.", "Without spin–orbit coupling, a narrow gap in r²SCAN+rVV10 of a compound of Sb, Te, Hg or Tl can be too wide as well as too narrow."], "caution": "Some of these results are doubtful; see the notes after them.", "values": {"host_band_gap_eV": 1.58, "stable_charges": [1, 0], "further_charges_may_be_stable": true, "transition_levels": [{"charges": "+1/0", "above_valence_band_eV": null, "below_conduction_band_eV": null}]}, "structure": {"cell": {"a": 4.949, "c": 25.442}, "sites": [["Na", "6c", 0, 0, 0.2066], ["Na", "6c", 0, 0, 0.4019], ["Hg", "3a", 0, 0, 0], ["P", "6c", 0, 0, 0.0937]], "relaxed_in": "r²SCAN+rVV10", "starting_structure": "a measured one from the Crystallography Open Database"}, "ground_state": {"method": "r²SCAN+rVV10", "program": "our DFT code", "energy_above_hull_meV_per_atom": 0, "magnetic_order": "none"}, "notes_on_the_results": {"notes": ["VASP then ran HSE06 on three of the defect's structures and on the perfect cell, with the atoms held. Those are the states that were stable in r²SCAN or might become so, and the hybrid hasn't tested any other charge. The valence-band top is the perfect cell's highest level, moved by HSE06's own step from its k-point to the true top, and the gap of 1.6 eV is HSE06's by our DFT code. These values leave out spin–orbit coupling, which narrows the ground state's gap by 0.06 eV. The step from the perfect cell's highest filled level to the valence-band top is 0.16 eV, by two HSE06 runs in our DFT code on r²SCAN+rVV10's structures: the perfect supercell at its one k-point, and the crystal's own cell on a k-mesh. Having only one k-point shifts that level, usually downwards through the exact exchange, and counting the step from it cancels that error.", "A carrier is widely spread in the hybrid. In so small a cell its exchange with itself and the size correction then make its level too deep, so that isn't settled.", "As the Fermi level rises through the gap, the defect's charge goes from +1 to 0. (+1/0) isn't settled, and came out 1.32 eV above the valence-band top and 0.26 eV below the conduction-band bottom. No negative state was found to be stable in the gap (though the crossing (0/−1) lies only 0.22 eV inside the conduction band).", "Counting from the valence-band top, the study from r²SCAN+rVV10's energies, in the same gap, has (+1/0) not settled.", "At a charge of +1, it has 4 P at 2.68 to 2.77 Å and 3 Na at 3.27 to 3.31 Å, where Na had 4 P at 2.87 to 2.98 Å and 3 Na at 3.22 Å. At a charge of 0, with one unpaired electron and 63% of the atoms' spin on three Hg, one Na and one Mg, it has 4 P at 2.72 to 2.76 Å and 3 Na at 3.25 to 3.31 Å, where Na had 4 P at 2.87 to 2.98 Å and 3 Na at 3.22 Å.", "At a charge of 0 a carrier has a wide orbital, which in so small a cell gains up to 0.09 eV too much by exchange with itself, so it may be bound that much less. At a charge of 0 the structure wasn't relaxed in the hybrid, and may spread the electron too far in so polar a crystal, so its level may be deeper.", "At a charge of −1 the extra electrons spread widely from each of the search's usual starting structures that settled in PBEsol, whose conduction band lies too low. So four distorted starting structures were relaxed again at a k-point where that band lies 0.27 eV higher. The lowest structure that kept those electrons localised wasn't the best at that charge back at the usual k-point. A DX centre isn't ruled out."]}, "run_times": {"this_property": ["Our DFT code, r²SCAN single point, 2 runs (7 atoms): 5 s (50 k-points) and 8 s (256 k-points) on 4 vCPUs (AMD EPYC).", "Our DFT code, r²SCAN single point with band energies, 4 runs (7 atoms, 50 k-points): from 6 s (bands at 19 k-points) to 8 s (bands at 56 k-points) on 4 vCPUs (AMD EPYC), summing to 28 s.", "Our DFT code, HSE06 single point with band energies (7 atoms, 108 k-points, bands at 3 k-points): 36 s on 16 vCPUs (Intel Xeon).", "Our DFT code, r²SCAN single point with band energies (7 atoms, 108 k-points, bands at 4 k-points): 7 s on 4 vCPUs (Intel Xeon).", "Our DFT code, r²SCAN DFPT Γ-point phonons, permittivity and Born charges with their ground state (7 atoms, 108 k-points, further k-points of its own for the field's response): 50 s on 16 vCPUs (Intel Xeon).", "pydefect, finite-size charge corrections, 19 runs: 2 to 4 s each on 4 vCPUs, summing to 50 s.", "Our DFT code, HSE06 single point of the perfect supercell for the step to the valence-band top (56 atoms, 1 k-point): 33 s on 16 vCPUs (Intel Xeon).", "Our DFT code, HSE06 single point with band edges for the step to the valence-band top (7 atoms, 108 k-points): 53 s on 16 vCPUs (Intel Xeon).", "Its runs, timed or not, include those on the perfect crystal, and the semilocal search for the defect's structures."]}}